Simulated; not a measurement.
{"formula": "URuB4", "space_group": "Cmmm", "property": "altermagnetism and spin splitting", "method": {"name": "r²SCAN", "program": "dft", "known_error": "Its classing of a given order agreed with a second analysis for all 137 antiferromagnets in our tests, so it is as sure as the calculated order and structure."}, "notes": ["The values leave out spin–orbit coupling.", "The remaining notes are on the crystal's structure and ground state.", "A partly filled 5f shell has several states in r²SCAN, and a calculation can end in one that is up to 0.1 eV per atom above the lowest, with another gap and another ranking of the magnetic orders. In our tests, r²SCAN's volumes for metals with moments on uranium ran from 4% too small to 7% too large.", "The moments on uranium are the spins alone, without the orbital moment, which opposes the spin and is usually as large or larger. The real moments on uranium, and their order, may be quite different, and in many such metals they vanish.", "DFT can miss strong correlation in the 5f bands of uranium, so the real states at the Fermi level may be quite different.", "r²SCAN can give a metal moments that are too large, or that the real one lacks, and can choose the wrong order."], "structure": {"cell": {"a": 7.338, "b": 9.428, "c": 3.54}, "sites": [["U", "4i", 0, 0.2004, 0], ["Ru", "4g", 0.3125, 0, 0], ["B", "4h", 0.1223, 0, 0.5], ["B", "4j", 0, 0.4081, 0.5], ["B", "8q", 0.2234, 0.3416, 0.5]], "relaxed_in": "r²SCAN", "starting_structure": "a calculated one from the Materials Project"}, "values": {"is_altermagnet": false, "largest_spin_moment_within_a_sphere_μB": 1.53}, "ground_state": {"method": "r²SCAN", "program": "dft", "energy_above_hull_meV_per_atom": 0, "magnetic_order": "antiferromagnetic"}, "notes_on_the_results": {"notes": ["In the calculated order, spins are parallel out to 3.54 Å, and opposed in 1/3 of the U–U pairs at 3.78 Å and in 1/3 at 5.18 Å. The real crystal's pattern can be another.", "It isn't an altermagnet, since a translation takes one spin's atoms to the other's, which makes the two spins' bands the same at every k-point. None of the orders that were searched is one."]}}